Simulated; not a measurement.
{"material": "Fd-3m LaPt₂(111) on P-3m1 PtTe₂(0001)", "family": "joints between two conductors", "design": {"substrate": "PtTe2", "film": "LaPt2", "fit": 1}, "method": "One abrupt interface between two stoichiometric slabs in vacuum, at 0 K, with the film strained to the substrate. Indices are on the axes of each space group's standard setting. Each crystal was relaxed beforehand in r²SCAN+rVV10 in VASP. The learned potential PET-MAD ranked its faces and endings, and with D3 chose the arrangement, and but for magnetic metals and some other magnets set the film's thinning and inner displacements and each slab's far face, which DFT holds as they are. r²SCAN+rVV10 in our DFT code (PAW, 480 eV, dipole correction) relaxed up to 6 Å on each side of the interface, and the same atoms of each slab alone, for up to three pairs of endings. The values are those of the pair with the highest work of separation less the cost of its two cuts, which is the potential's less what the bare slabs gain in DFT.", "check_against_measurements": {"summary": "The works were compared with published values for 30 pairs. The 6 pairs of solid elements, whose values rest on estimated surface energies, were 0.27 J/m² off (root mean square), but the 24 of a metal on a carbide, nitride or boride, mostly measured as liquid drops and then raised by 28% (the median by which the solid metals' calculated surface energies exceed their liquids' measured surface tensions), were 1.3 J/m² too high on average, and their differences hardly beat predicting none (1.15 against 1.26 J/m²). The work functions of 41 faces, nearly all of elements, were 0.31 eV off, and 0.11 eV too low on average. Works between other compounds, and the distance, are unchecked. About a fifth of the library was added after this comparison: most of its magnets, ordered alloys and semimetals, every crystal of over 24 atoms, and those with Pr, Nd or a noble gas.", "properties": {"work of separation": {"bar": "missed, with an error in a change of 1.18 J/m², against a bar of 0.45 and 1.44 for predicting no change", "least_change_taken_as_resolved": "1.45 J/m²"}, "contact potential": {"bar": "missed, with an error in a change of 0.41 eV, against a bar of 0.30 and 0.82 for predicting no change", "least_change_taken_as_resolved": "0.45 eV"}}}, "warnings": ["Nothing tests how far the two crystals would react in time, or whether this interface could be grown. Other faces, endings or oxygen contents can give very different values."], "substrate": {"formula": "PtTe2", "space_group": "P-3m1", "lattice_lengths_A": [4.042, 4.042, 5.304], "face": "(0001)", "cells_in_the_ending": 1, "outer_planes_before_relaxing": "Te, Pt at 1.4 Å, Te at 2.7 Å", "on_the_relaxed_bare_face": "each element's outermost atom lies at a depth of 0.0 Å for Te and 1.4 Å for Pt", "bare_work_function_eV": 4.48}, "film": {"formula": "LaPt2", "space_group": "Fd-3m", "lattice_lengths_A": [7.801, 7.801, 7.801], "face": "(111)", "cells_in_the_ending": 1, "outer_planes_before_relaxing": "Pt, La at 0.6 Å, Pt₃ at 2.3 Å", "on_the_relaxed_bare_face": "each element's outermost atom lies at a depth of 0.0 Å for Pt and 0.3 Å for La", "note": "The lattice lengths are the unstrained crystal's, and the bare levels the strained film's.", "bare_work_function_eV": 4.0}, "fit": "4 cells of LaPt₂(111) on 7 of PtTe₂(0001), with [1-10] along [5-4-10], in 99.1 Å² and 135 atoms; the film is strained by −3.0% and −3.0% in the plane and +3.1% along its normal", "values": {"work_of_separation_J_per_m2": 1.64, "shortest_distance_across_A": 2.49, "contact_potential_eV": -0.48}, "standard_errors": {}, "definitions": {"work_of_separation_J_per_m2": "The energy to part the interface into two relaxed slabs, with the film still strained.", "shortest_distance_across_A": "The shortest distance between an atom of the substrate and one of the film.", "contact_potential_eV": "The film's work function less the substrate's, on the bare faces that join."}, "search": ["the learned potential PET-MAD, with D3's dispersion, relaxed 48 placings of 3 pairs of endings, and has a work of separation of 1.87 J/m² for this one", "PtTe₂ ends, before relaxing and in one cell of its face, in Te, Pt at 1.4 Å, Te at 2.7 Å", "LaPt₂ ends, before relaxing and in one cell of its face, in Pt, La at 0.6 Å, Pt₃ at 2.3 Å"], "other_endings": ["in the same DFT with LaPt₂ ending in La, Pt₃ at 1.7 Å, which ranks 0.41 J/m² behind: contact potential −2.12 eV and work of separation 1.23 J/m², with a bare work function of 2.36 eV for LaPt₂ and La–Te nearest across (its joined cell's furthest atom, of La, moved 0.77 Å)"], "bonding": "shortest distance across 2.49 Å (Pt–Te, the film's atom first); contacts within 1.17 times their covalent radii and 0.7 Å of both atoms' shortest: Pt–Te 7.1 per nm² at 2.49–2.80 Å, La–Te 6.1 per nm² at 3.10–3.39 Å", "structure": {"cell_A": [[-2.021, 10.503, 0.0], [-8.085, -7.002, 0.0], [0.0, 0.0, 43.2]], "symbols": "Te Pt Te Te Pt Te Te Pt Te Te Pt Te Te Pt Te Te Pt Te Te Pt Te Te Pt Te Te Pt Te Te Pt Te Te Pt Te Te Pt Te Te Pt Te Te Pt Te Te Pt Te Te Pt Te Te Pt Te Te Pt Te Te Pt Te Te Pt Te Te Pt Te La Pt Pt Pt La Pt La Pt Pt Pt La Pt La Pt Pt Pt La Pt La Pt Pt Pt La Pt La Pt Pt Pt La Pt La Pt Pt Pt La Pt La Pt Pt Pt La Pt La Pt Pt Pt La Pt La Pt Pt Pt La Pt La Pt Pt Pt La Pt La Pt Pt Pt La Pt La Pt Pt Pt La Pt", "substrate_atoms": 63, "positions_from_the_learned_potential_A": [[-4.05, -2.34, 7.23], [-6.07, -3.51, 8.62], [-6.07, -1.17, 9.98], [-4.04, -2.33, 12.62], [-6.06, -3.5, 13.99], [-6.06, -1.17, 15.35], [-4.01, -2.36, 17.95], [-6.12, -3.51, 19.35], [-6.06, -1.16, 20.61], [-6.07, 1.16, 7.23], [-8.09, -0.0, 8.62], [-8.09, 2.33, 9.98], [-6.06, 1.17, 12.62], [-8.08, -0.0, 13.99], [-8.08, 2.33, 15.35], [-6.05, 1.21, 17.95], [-8.06, 0.07, 19.35], [-7.99, 2.64, 20.68], [-2.03, 1.16, 7.23], [-4.05, -0.0, 8.62], [-4.05, 2.33, 9.98], [-2.02, 1.17, 12.62], [-4.04, -0.0, 13.99], [-4.04, 2.33, 15.35], [-2.06, 1.02, 17.84], [-3.99, -0.04, 19.35], [-3.85, 2.25, 20.84], [-4.05, 4.66, 7.23], [-6.07, 3.5, 8.62], [-6.07, 5.83, 9.98], [-4.04, 4.67, 12.62], [-6.06, 3.5, 13.99], [-6.06, 5.83, 15.35], [-4.04, 4.67, 17.88], [-6.06, 3.57, 19.18], [-6.22, 5.72, 20.83], [-8.09, 4.66, 7.23], [-2.02, 10.5, 8.62], [-8.09, -4.67, 9.98], [-8.08, 4.67, 12.62], [0.0, 0.0, 13.99], [-8.08, -4.67, 15.35], [-8.19, 4.79, 17.85], [-10.1, 3.5, 19.24], [-8.4, -4.74, 20.67], [-8.09, -2.34, 7.23], [-2.02, 3.5, 8.62], [-2.03, 5.83, 9.98], [-8.08, -2.33, 12.62], [-2.02, 3.5, 13.99], [-2.02, 5.83, 15.35], [-8.12, -2.34, 17.96], [-2.08, 3.47, 19.18], [-2.04, 6.04, 20.83], [-2.03, 8.16, 7.23], [-4.05, 7.0, 8.62], [-2.03, -1.17, 9.98], [-2.02, 8.17, 12.62], [-4.04, 7.0, 13.99], [-2.02, -1.17, 15.35], [-1.86, 8.2, 17.84], [-3.98, 6.97, 19.18], [-1.79, -1.41, 20.67], [-6.04, 7.02, 35.97], [-3.0, 3.5, 34.4], [-5.54, 4.38, 34.41], [-3.51, 6.14, 34.41], [-6.05, 7.0, 32.64], [-4.03, 4.67, 32.06], [-7.06, 4.09, 31.46], [-5.04, 5.84, 29.76], [-5.54, -3.79, 29.76], [-4.53, 3.21, 29.76], [-7.05, 4.09, 28.03], [-6.02, 6.95, 27.47], [-4.03, 4.67, 26.68], [-5.05, -2.35, 25.29], [-4.56, 7.32, 25.1], [-6.54, 5.52, 25.11], [-4.04, 4.67, 23.09], [-7.14, 4.08, 22.85], [-5.03, 1.76, 35.97], [-4.01, 8.75, 34.4], [-4.53, -0.87, 34.41], [-2.5, 0.88, 34.41], [-5.04, 1.75, 32.64], [-3.02, -0.58, 32.06], [-6.05, -1.16, 31.46], [-4.03, 0.58, 29.76], [-6.56, 1.46, 29.76], [-3.52, -2.04, 29.76], [-6.05, -1.17, 28.09], [-5.02, 1.81, 27.47], [-3.0, -0.58, 26.76], [-6.06, 2.89, 25.1], [-3.51, 2.07, 25.12], [-5.53, 0.3, 25.29], [-3.22, -0.38, 23.2], [-6.05, -1.17, 23.09], [-10.09, 3.52, 35.97], [-7.05, -0.0, 34.4], [-9.58, 0.88, 34.41], [-7.55, 2.63, 34.41], [-10.09, 3.5, 32.64], [-8.07, 1.17, 32.06], [-3.02, 7.59, 31.46], [-9.08, 2.33, 29.76], [-1.5, -0.29, 29.76], [-8.58, -0.29, 29.76], [-3.03, 7.58, 28.03], [-10.1, 3.5, 27.46], [-8.09, 1.19, 26.77], [-0.96, 1.18, 25.14], [-8.57, 3.74, 25.15], [-2.55, 9.06, 25.15], [-8.17, 0.9, 23.2], [-2.99, 7.64, 22.85], [-9.08, -1.74, 35.97], [-8.06, 5.25, 34.4], [-8.57, -4.38, 34.41], [-6.54, -2.62, 34.41], [-9.08, -1.75, 32.64], [-7.06, -4.08, 32.06], [-2.01, 2.34, 31.46], [-8.07, -2.92, 29.76], [-2.51, 4.96, 29.76], [-7.56, -5.54, 29.76], [-2.02, 2.35, 28.03], [-1.06, 5.25, 27.47], [-7.08, -4.11, 26.76], [-2.05, 6.4, 25.12], [-7.58, -1.44, 25.29], [-1.46, 3.79, 25.1], [-6.79, -4.02, 23.19], [-1.98, 2.27, 22.85]], "relaxed_positions_A": [[-4.05, -2.34, 7.23], [-6.07, -3.51, 8.62], [-6.07, -1.17, 9.98], [-4.04, -2.33, 12.62], [-6.06, -3.5, 13.99], [-6.06, -1.17, 15.35], [-3.98, -2.38, 17.92], [-6.13, -3.51, 19.26], [-6.07, -1.17, 20.54], [-6.07, 1.16, 7.23], [-8.09, -0.0, 8.62], [-8.09, 2.33, 9.98], [-6.06, 1.17, 12.62], [-8.08, 0.0, 13.99], [-8.08, 2.33, 15.35], [-6.07, 1.24, 17.93], [-8.07, 0.04, 19.27], [-8.02, 2.65, 20.69], [-2.03, 1.16, 7.23], [-4.05, -0.0, 8.62], [-4.05, 2.33, 9.98], [-2.02, 1.17, 12.62], [-4.04, 0.0, 13.99], [-4.04, 2.33, 15.35], [-2.07, 1.04, 17.83], [-4.01, -0.06, 19.26], [-3.9, 2.24, 20.81], [-4.05, 4.66, 7.23], [-6.07, 3.5, 8.62], [-6.07, 5.83, 9.98], [-4.04, 4.67, 12.62], [-6.06, 3.5, 13.99], [-6.06, 5.83, 15.35], [-4.05, 4.66, 17.9], [-6.07, 3.57, 19.21], [-6.22, 5.76, 20.8], [-8.09, 4.66, 7.23], [-2.02, 10.5, 8.62], [-8.09, -4.67, 9.98], [-8.08, 4.67, 12.62], [0.0, 0.0, 13.99], [-8.08, -4.67, 15.35], [-8.16, 4.77, 17.83], [-10.11, 3.5, 19.2], [-8.4, -4.77, 20.68], [-8.09, -2.34, 7.23], [-2.02, 3.5, 8.62], [-2.03, 5.83, 9.98], [-8.08, -2.33, 12.62], [-2.02, 3.5, 13.99], [-2.02, 5.83, 15.35], [-8.16, -2.38, 17.92], [-2.09, 3.44, 19.2], [-2.02, 6.01, 20.82], [-2.03, 8.16, 7.23], [-4.05, 7.0, 8.62], [-2.03, -1.17, 9.98], [-2.02, 8.17, 12.62], [-4.04, 7.0, 13.99], [-2.02, -1.17, 15.35], [-1.89, 8.18, 17.84], [-3.98, 6.97, 19.2], [-1.79, -1.39, 20.67], [-6.05, 7.03, 35.95], [-3.01, 3.51, 34.39], [-5.55, 4.39, 34.4], [-3.52, 6.15, 34.39], [-6.06, 7.01, 32.63], [-4.04, 4.68, 32.04], [-7.07, 4.1, 31.44], [-5.04, 5.85, 29.74], [-5.55, -3.78, 29.75], [-4.54, 3.22, 29.74], [-7.06, 4.09, 28.02], [-6.03, 6.97, 27.45], [-4.03, 4.67, 26.71], [-5.05, -2.34, 25.26], [-4.56, 7.33, 25.12], [-6.53, 5.53, 25.12], [-4.04, 4.67, 23.15], [-7.14, 4.1, 22.86], [-5.04, 1.77, 35.95], [-4.02, 8.76, 34.39], [-4.54, -0.86, 34.4], [-2.51, 0.89, 34.39], [-5.04, 1.76, 32.63], [-3.03, -0.57, 32.04], [-6.06, -1.15, 31.44], [-4.03, 0.59, 29.74], [-6.56, 1.47, 29.75], [-3.53, -2.03, 29.74], [-6.06, -1.15, 28.07], [-5.04, 1.8, 27.45], [-3.01, -0.57, 26.79], [-6.07, 2.89, 25.1], [-3.53, 2.07, 25.13], [-5.56, 0.3, 25.25], [-3.16, -0.43, 23.29], [-6.05, -1.17, 23.03], [-10.09, 3.53, 35.95], [-7.05, 0.01, 34.39], [-9.59, 0.89, 34.4], [-7.56, 2.64, 34.39], [-10.1, 3.51, 32.63], [-8.08, 1.18, 32.04], [-3.02, 7.6, 31.44], [-9.09, 2.34, 29.74], [-1.51, -0.28, 29.75], [-8.58, -0.28, 29.74], [-3.03, 7.59, 28.03], [-10.1, 3.51, 27.45], [-8.1, 1.18, 26.78], [-0.98, 1.18, 25.16], [-8.58, 3.77, 25.17], [-2.54, 9.06, 25.17], [-8.15, 0.96, 23.28], [-3.0, 7.64, 22.86], [-9.08, -1.73, 35.95], [-8.06, 5.26, 34.39], [-8.58, -4.37, 34.4], [-6.55, -2.61, 34.39], [-9.09, -1.74, 32.63], [-7.07, -4.07, 32.04], [-2.01, 2.35, 31.44], [-8.08, -2.91, 29.74], [-2.52, 4.97, 29.75], [-7.57, -5.53, 29.74], [-2.01, 2.36, 28.02], [-1.04, 5.25, 27.45], [-7.07, -4.1, 26.78], [-2.05, 6.4, 25.13], [-7.58, -1.46, 25.25], [-1.48, 3.79, 25.11], [-6.87, -4.04, 23.28], [-2.0, 2.28, 22.86]], "largest_force_eV_per_A": 0.024}, "run_times": ["structure search with the learned potential PET-MAD and D3 (135 atoms): 403 s on 16 vCPUs (AMD EPYC).", "r²SCAN+rVV10 relaxation of a slab in our DFT code, 3 runs (63 to 135 atoms): 44 to 590 s each on 16 vCPUs (AMD EPYC, Intel Xeon).", "r²SCAN+rVV10 single point of a slab in our DFT code, 3 runs (63 to 135 atoms): 51 to 719 s each on 16 vCPUs (AMD EPYC, Intel Xeon).", "r²SCAN+rVV10 relaxation of a slab in our DFT code, 2 runs (72 atoms): 449 to 581 s each on 16 vCPUs (Intel Xeon).", "r²SCAN+rVV10 single point of a slab in our DFT code, 2 runs (72 atoms): 476 to 745 s each on 16 vCPUs (AMD EPYC, Intel Xeon)."]}